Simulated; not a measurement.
{"formula": "Eu2PtSi3", "space_group": "P6/mmm", "property": "electric field gradients and quadrupole couplings", "method": {"name": "r²SCAN", "program": "dft", "known_error": "These runs use the DFT code's usual PAW data, as the ground state did."}, "notes": ["The gradients are for atoms at rest. Vzz is the tensor's principal value of largest size. A coupling is the size of eQVzz/h, for the isotope's tabulated quadrupole moment Q (Stone, IAEA, INDC(NDS)-0833, 2021). A site's number counts its element's sites in the structure's order.", "Spin–orbit coupling is left out, which can move the gradients at and beside Eu and Pt. In our tests it moved some heavy elements' by next to nothing, and Bi's in Bi₂Se₃ by over half.", "We haven't compared a gradient at Eu with measurement, so the known error doesn't cover it.", "We haven't compared a gradient at Pt with measurement, so the known error doesn't cover it.", "The gradients are those of the magnetic state, whose order, uneven filling of the orbitals or slight distortion can give a site a gradient or an asymmetry that the structure's symmetry forbids. Where it makes a site's atoms differ, the largest is given. An NQR line leaves out the hyperfine field of that order, which would split it.", "The remaining notes are on the crystal's structure and ground state.", "r²SCAN puts Eu's filled 4f levels too high, which narrows the gap of a compound of divalent Eu or closes it, and its volume can be 5% too small. It also binds trivalent Eu too weakly, by about 0.6 eV for each Eu atom beyond its usual error, in our test against measurement.", "r²SCAN can choose the wrong magnetic order in a metal."], "caution": "Some of these results are doubtful; see the notes after them.", "structure": {"cell": {"a": 8.231, "c": 4.364}, "sites": [["Eu", "1a", 0, 0, 0], ["Eu", "3f", 0.5, 0, 0], ["Pt", "2d", "1/3", "2/3", 0.5], ["Si", "6m", 0.1659, 0.3318, 0.5]], "relaxed_in": "r²SCAN", "starting_structure": "a guess, made by putting other elements into another crystal's structure, and relaxing or resizing it with learned potentials"}, "values": {"sites": {"Eu1": {"Vzz_1e21_V_per_m2": 1.15, "asymmetry": 0.0, "isotope": "151Eu", "quadrupole_coupling_size_MHz": 25.2, "highest_NQR_line_MHz": 7.56}, "Eu2": {"Vzz_1e21_V_per_m2": 7.34, "asymmetry": 0.69, "isotope": "151Eu", "quadrupole_coupling_size_MHz": 160, "highest_NQR_line_MHz": 44.7}, "Pt": {"Vzz_1e21_V_per_m2": 43.4, "asymmetry": 0.0, "Vzz_axis": "along c"}, "Si": {"Vzz_1e21_V_per_m2": -1.74, "asymmetry": 0.51}}}, "ground_state": {"method": "r²SCAN", "program": "dft", "energy_above_hull_meV_per_atom": 0, "magnetic_order": "ferrimagnetic"}, "notes_on_the_results": {"notes": ["By Löwdin's projections in the DFT code, Pt's d orbitals hold 9.01 electrons, and dxy + dx²−y² − (dxz + dyz)/2 − dz² is −0.12, with z along the axis of Vzz. These counts move charge from anions to cations, so they compare only between sites with like neighbours, and to about 0.03 electron. A positive imbalance makes Vzz more positive, but uneven p orbitals, which aren't counted, often outweigh it.", "The gradient at Pt is what is left of large parts that cancel.", "At Eu1, Eu2 and Si, a coarser mesh of k-points may change the gradient by up to a quarter, or by 0.04 × 10²¹ V/m² where it is small.", "The remaining notes are on the crystal's structure and ground state.", "Spin–orbit coupling takes the ground state's density of states at the Fermi level from 0.81 to 1.10 per eV per atom. So large a change may come from a sharp peak, and is then unreliable."]}, "run_times": {"this_property": ["r²SCAN single point with electric field gradients (12 atoms, 960 k-points, spin-polarised): 5.6 min on 4 vCPUs (Intel Xeon).", "r²SCAN single point with electric field gradients on a coarser k-mesh as a check (12 atoms, 396 k-points, spin-polarised): 77 s on 4 vCPUs (Intel Xeon).", "r²SCAN single point (12 atoms, 396 k-points, spin-polarised): 49 s on 16 vCPUs (Intel Xeon).", "Together these used 40 vCPU-minutes."]}}